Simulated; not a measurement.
{"formula": "Sr3Hf2TiO9", "space_group": "P-3m1", "property": "band gap", "method": {"name": "HSE06, without phonons or spin–orbit coupling, but for the values that name the coupling", "program": "dft"}, "notes": ["HSE06's band edges were sought on its k-mesh, at points where the ground state's bands lie at or near their edges, and where its own levels pointed to a narrower gap. So a place that symmetry doesn't fix is usually taken from those bands, and is only rough.", "The change that spin–orbit coupling makes to the gap is from HSE06 made self-consistent with it.", "Coordinates of k are in the reciprocal axes of the conventional cell."], "values": {"band_gap_eV": 4.34, "gap_type": "indirect", "valence_top_at": "A", "conduction_bottom_at": "Γ", "least_direct_gap_eV": 4.54, "least_direct_gap_at": "near k = (0, 0.07, 0.17)", "band_gap_with_spin_orbit_eV": 4.31, "least_direct_gap_with_spin_orbit_eV": 4.53}, "structure": {"cell": {"a": 5.72, "c": 7.015}, "sites": [["Sr", "1a", 0, 0, 0], ["Sr", "2d", "1/3", "2/3", 0.3375], ["Hf", "2d", "1/3", "2/3", 0.8277], ["Ti", "1b", 0, 0, 0.5], ["O", "3e", 0.5, 0, 0], ["O", "6i", 0.162, 0.838, 0.66]], "relaxed_in": "r²SCAN", "starting_structure": "a calculated one from the Alexandria database"}, "ground_state": {"method": "r²SCAN", "program": "dft", "energy_above_hull_meV_per_atom": 31, "band_gap_eV": 3.22, "band_gap_with_spin_orbit_eV": 3.19, "magnetic_order": "none"}, "notes_on_the_results": {"on_the_method": {"known_error": "In our tests on 35 oxides of early transition metals to which it gave over 4 eV, HSE06's gap was always wider than the measured one, mostly an edge of absorption, by 1.0 eV on average."}}, "run_times": {"this_property": ["HSE06 single point with band energies, 2 runs (15 atoms): 13 s (18 k-points, bands at 1 k-point) and 27 s (36 k-points, bands at 3 k-points) on 16 vCPUs (AMD EPYC).", "HSE06+SOC single point with band energies (15 atoms, 18 k-points, bands at 1 k-point): 84 s on 16 vCPUs (AMD EPYC).", "Together these used 33 vCPU-minutes."]}}